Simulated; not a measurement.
{"formula": "Ba2SrAl2P4", "space_group": "C2/m", "property": "dielectric response", "method": {"name": "r²SCAN perturbation theory for the field, and r²SCAN+rVV10 finite displacements for the vibrations, at 0 K", "program": "dft", "known_error": "In our tests against measurements, in r²SCAN, electronic permittivities of main-group and closed-shell compounds were typically 4% too high (65 crystals), and static ones under 20 were 4% off (85, mostly measured at room temperature)."}, "notes": ["In our tests on crystals that have gaps under 1.5 eV and no Pb or Bi, the electronic permittivity was up to 40% off.", "The indices and the reflectance, at normal incidence, hold well below the gap and above the vibrations, and the polarisability is by Clausius and Mossotti's relation. A single permittivity is a mean over directions, and the single index and the reflectance follow from the mean electronic permittivity. The principal indices are listed lowest first, and the birefringence is their spread.", "Tensors have x along a and y in the plane of a and b, and a Born tensor is that of the atom at its site's listed position, with a row for each direction of the field. An element's sites are numbered in the structure's order.", "The listed frequencies are harmonic, at Γ and transverse, with each degenerate set given once. Stability away from Γ wasn't calculated."], "caution": "Some of these results are doubtful; see the notes after them.", "values": {"static_permittivity": 16.0, "electronic_permittivity": 7.92, "ionic_permittivity": 8.05, "refractive_index": 2.81, "principal_refractive_indices": [2.689, 2.871, 2.88], "birefringence": 0.191, "reflectance_below_the_gap": 0.226, "electronic_polarisability_Å3_per_formula_unit": 38.9, "static_permittivity_tensor": [[14.6, 0, 1.5], [0, 17.3, 0], [1.5, 0, 16.0]], "electronic_permittivity_tensor": [[7.5, 0, 0.45], [0, 8.29, 0], [0.45, 0, 7.97]], "born_charges_e": [{"site": "Ba", "mean": 2.74, "tensor": [[2.31, 0, 0.27], [0, 2.75, 0], [0.31, 0, 3.15]]}, {"site": "Sr", "mean": 2.34, "tensor": [[3.01, 0, -0.66], [0, 2.22, 0], [-1.02, 0, 1.8]]}, {"site": "Al", "mean": 2.05, "tensor": [[2.2, 0, 0.65], [0, 2.55, 0], [1.0, 0, 1.41]]}, {"site": "P1", "mean": -2.88, "tensor": [[-2.94, 0, -0.07], [0, -3.35, 0], [-0.23, 0, -2.35]]}, {"site": "P2", "mean": -3.08, "tensor": [[-3.07, 0, -0.53], [0, -3.06, 0], [-0.56, 0, -3.11]]}], "infrared_active_frequencies_cm-1": [74, 85, 119, 129, 130, 160, 220, 228, 297, 297, 356, 419], "permittivity_that_each_adds": [0.33, 0.94, 1.98, 0.22, 0.27, 0.96, 0.86, 0.6, 0.99, 0.07, 0.42, 0.42], "other_optical_frequencies_cm-1": [56, 76, 98, 165, 169, 198, 218, 257, 284, 293, 300, 443], "highest_polar_longitudinal_frequency_cm-1": 457}, "structure": {"cell": {"a": 15.961, "b": 4.06, "c": 7.732, "beta": 111.05}, "sites": [["Ba", "4i", 0.1235, 0, 0.5438], ["Sr", "2a", 0, 0, 0], ["Al", "4i", 0.3275, 0, 0.0269], ["P", "4i", 0.2125, 0, 0.1707], ["P", "4i", 0.4684, 0, 0.2558]], "relaxed_in": "r²SCAN+rVV10", "starting_structure": "a calculated one from the Alexandria database"}, "ground_state": {"method": "r²SCAN+rVV10", "program": "dft", "energy_above_hull_meV_per_atom": 30, "magnetic_order": "none"}, "notes_on_the_results": {"notes": ["The least direct gap is only 0.72 eV in r²SCAN+rVV10, whose gaps are usually too narrow, so the electronic permittivity and the figures that grow with it may be too large. In our tests r²SCAN's ε∞ was 7% above measurement in GaAs, but 29% in Cu₂O, whose band edge has d states.", "Of the 8.05 that the ions add to the mean permittivity, 1.98 comes from the vibration at 119 cm⁻¹ (kinetic energy 49% P, 28% Ba and 18% Al), 0.99 from that at 297 cm⁻¹ (58% Al and 42% P) and 0.96 from that at 160 cm⁻¹ (53% Sr and 33% P). The lowest vibration that adds 0.1 or more is at 74 cm⁻¹ (36% Ba, 34% Sr, 16% P and 14% Al), and adds 0.33. The polar vibrations' mean frequency, weighted by what each adds and taken over inverse squares, is 135 cm⁻¹.", "The lowest optical vibration's kinetic energy is 99% Ba, and the highest one's 65% Al and 35% P.", "The structure's symmetry forbids piezoelectricity.", "The remaining notes are on the crystal's structure and ground state.", "At its size, the gap in r²SCAN+rVV10 is typically 20 to 40% too narrow, by our tests, and can be under half the real one."]}, "run_times": {"this_property": ["r²SCAN+rVV10 finite-difference Γ-point phonons with their ground state (9 atoms, 160 k-points): 88 s on 16 vCPUs (AMD EPYC).", "r²SCAN DFPT permittivity and Born charges with their ground state (9 atoms, 160 k-points, 640-point k-mesh for the density and further k-points of its own for the field's response): 97 s on 16 vCPUs (AMD EPYC).", "Together these used 49 vCPU-minutes."]}}